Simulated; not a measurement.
{"formula": "Ag5F8", "space_group": "C2/m", "property": "plasma frequency and Fermi velocity", "method": {"name": "r²SCAN", "program": "The DFT code and BoltzTraP2 26.3.1", "known_error": "In our tests on 28 metals, its plasma frequencies missed the measured ones by 13% in the median and were mostly too high, most of all in the magnets Fe and FeSn, at 1.7 and 2.6 times the measured."}, "notes": ["BoltzTraP2 interpolated the bands from 2157 irreducible k-points. The sums over the Fermi surface are at 300 K, without spin–orbit coupling. The plasma frequency is Drude's, unscreened. All electrons are taken to have one mean free path λ, which isn't calculated. Correlations that make electrons heavier are left out.", "These are the figures of the magnetic order that is given, and can change much with that order.", "The remaining notes are on the crystal's structure and ground state.", "Without a U, r²SCAN can turn an insulating oxide or halide with moments into a metal.", "r²SCAN can give a metal moments that are too large, or that the real one lacks, and can choose the wrong order."], "caution": "Some of these results are doubtful; see the notes after them.", "values": {"plasma_frequency_eV": 1.03, "rms_fermi_velocity_1e5_m_per_s": 1.6, "resistivity_times_mean_free_path_1e-16_ohm_m2": 83.9, "lowest_plasma_frequency_eV": 0.37, "highest_plasma_frequency_eV": 1.58, "resistivity_times_mean_free_path_along_best_axis_1e-16_ohm_m2": 40.9, "resistivity_times_mean_free_path_along_worst_axis_1e-16_ohm_m2": 511, "spin_polarisation_of_current_percent": -100}, "structure": {"cell": {"a": 9.536, "b": 7.139, "c": 7.922, "beta": 132.01}, "sites": [["Ag", "2a", 0, 0, 0], ["Ag", "4h", 0, 0.2364, 0.5], ["Ag", "4i", 0.4184, 0, 0.0947], ["F", "4i", 0.205, 0, 0.6801], ["F", "4i", 0.3366, 0, 0.3155], ["F", "8j", 0.0498, 0.2052, 0.8643]], "relaxed_in": "r²SCAN", "starting_structure": "a calculated one from the Alexandria database"}, "ground_state": {"method": "r²SCAN", "program": "dft", "energy_above_hull_meV_per_atom": 55, "magnetic_order": "ferrimagnetic", "kind_of_order_is_decided_in_this_method": false}, "notes_on_the_results": {"notes": ["The plasma frequency is 1.58 eV along b, 0.74 at 19° from the normal to the bc plane and 0.37 at 19° from c, with a root mean square of 1.03.", "The resistivity times λ is 40.9 × 10⁻¹⁶ Ω m² along b, 107 at 17° from the normal to the bc plane and 511 at 17° from c, with a harmonic mean of 83.9.", "The mean plasma frequency is 0.00 eV for the majority spin and 1.03 eV for the minority spin, which add in squares. In these sums the two spins have 0.00 and 0.24 states per eV and atom. With one relaxation time, the current's spin polarisation is 100%, in favour of the minority spin.", "In this method it has few carriers, whose number rests on a slight overlap of the bands, so these figures are only rough.", "The remaining notes are on the crystal's structure and ground state.", "The crystal's relaxation moved far from the starting structure.", "Started from a learned potential's guess instead, DFT relaxes the crystal into another form, with space group C2/m and 14.94 Å³ per atom, which is 21 meV per atom lower, and which the energy above the hull doesn't count.", "The magnetic order is undecided, since the lowest states are too close to rank with confidence."]}, "run_times": {"this_property": ["r²SCAN single point with band energies, 12 runs (13 atoms, 504 k-points, spin-polarised): from 39 s (bands at 114 k-points) to 57 s (bands at 320 k-points) on 16 vCPUs (AMD EPYC), summing to 9.2 min.", "BoltzTraP2, band interpolation and Boltzmann transport, 4 runs (13 atoms): from 3 s (8 bands, 114 irreducible k-points) to 18 s (9 bands, 2,157 irreducible k-points) on 4 vCPUs (Intel Xeon), summing to 30 s.", "Together these used 2.5 vCPU-hours."]}}